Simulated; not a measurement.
{"formula": "Ca6RuTe2", "space_group": "P-62m", "property": "electric field gradients and quadrupole couplings", "method": {"name": "r²SCAN+rVV10", "program": "dft", "known_error": "In our tests on 74 crystals, none a known magnet or with a U, 83 quadrupole couplings lay typically 10% from the measured ones, but small ones can be far off, and in four salts with nearly degenerate d orbitals Fe's Mössbauer splittings were mostly 1.6 to 3 times too large."}, "notes": ["The gradients are for atoms at rest. Vzz is the tensor's principal value of largest size. A coupling is the size of eQVzz/h, for the isotope's tabulated quadrupole moment Q (Stone, IAEA, INDC(NDS)-0833, 2021). A site's number counts its element's sites in the structure's order.", "Spin–orbit coupling is left out, which can move the gradients at and beside Te. In our tests it moved some heavy elements' by next to nothing, and Bi's in Bi₂Se₃ by over half.", "The gradients are those of the magnetic state, whose order, uneven filling of the orbitals or slight distortion can give a site a gradient or an asymmetry that the structure's symmetry forbids. Where it makes a site's atoms differ, the largest is given. An NQR line leaves out the hyperfine field of that order, which would split it."], "caution": "Some of these results are doubtful; see the notes after them.", "values": {"sites": {"Ca1": {"Vzz_1e21_V_per_m2": -2.71, "asymmetry": 0.28, "Vzz_axis": "at right angles to c (towards a neighbouring Ru)", "isotope": "43Ca", "quadrupole_coupling_size_MHz": 2.68, "highest_NQR_line_MHz": 0.569}, "Ca2": {"Vzz_1e21_V_per_m2": -2.06, "asymmetry": 0.8, "Vzz_axis": "along c", "isotope": "43Ca", "quadrupole_coupling_size_MHz": 2.03, "highest_NQR_line_MHz": 0.406}, "Ru": {"Vzz_1e21_V_per_m2": 4.96, "asymmetry": 0.0, "isotope": "101Ru", "quadrupole_coupling_size_MHz": 55.2, "highest_NQR_line_MHz": 16.6}, "Te": {"Vzz_1e21_V_per_m2": -3.36, "asymmetry": 0.0}}}, "structure": {"cell": {"a": 8.308, "c": 4.431}, "sites": [["Ca", "3f", 0.3942, 0, 0], ["Ca", "3g", 0.7649, 0, 0.5], ["Ru", "1a", 0, 0, 0], ["Te", "2d", "1/3", "2/3", 0.5]], "relaxed_in": "r²SCAN+rVV10", "starting_structure": "a calculated one from the Alexandria database"}, "ground_state": {"method": "r²SCAN+rVV10", "program": "dft", "energy_above_hull_meV_per_atom": 118, "magnetic_order": "ferromagnetic", "kind_of_order_is_decided_in_this_method": false}, "notes_on_the_results": {"notes": ["At Ru and Te, a coarser mesh of k-points may change the gradient by up to a quarter, or by 0.04 × 10²¹ V/m² where it is small.", "The remaining notes are on the crystal's structure and ground state.", "The magnetic order is undecided, since the lowest states are too close to rank with confidence. DFT often gives a metal weak moments that the real one lacks, so this one's may not be real."]}, "run_times": {"this_property": ["r²SCAN+rVV10 single point with electric field gradients, 2 runs (9 atoms, spin-polarised): 1.9 min (896 k-points) and 3.2 min (1,900 k-points) on 16 vCPUs (Intel Xeon)."]}}